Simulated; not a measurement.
{"formula": "V7Mo", "space_group": "R-3m", "property": "orbital make-up of the electronic states", "method": {"name": "r²SCAN, with Löwdin's projections of the states", "program": "our DFT code", "known_error": "In our tests on 61 crystals, our DFT code and VASP agreed within 0.05 eV on a centre and 1 point on a share nine times in ten, but another choice of orbitals often changes a share by 10 to 60% of itself, and typically moves a centre by 0.1 eV, or by 0.3 for an early metal's d and 0.7 for a metal's p."}, "notes": ["Our DFT code projects the states on free atoms' orbitals, made orthogonal by Löwdin's method, and our own script averages over energy, so counts and shares are approximate.", "A shell's centre is the mean energy of the middle 80% of its filled states, over all its element's atoms, and its marks are the means around their 10% and 90% points. Its count includes its share of the bonds, so a formally empty shell has one too.", "Energies are from the Fermi level, and states are counted down to −17 eV. A shell may have gaps between its marks, so its centre is a mean and needn't be a level. Weight in a distant band can pull a mark far out, and the centre too.", "Densities of states are of both spins, and are converged to about 5%, except beside narrow peaks and in dips. Those at the Fermi level are averaged over about 0.1 eV, so beside a steep edge they take in its tail.", "The rest of the states lies in shells that aren't named, such as most elements' outer s, or in no orbital, as between the atoms. Most metals' empty p shells aren't projected on, so their neighbours' counts and shares take in part of that weight."], "caution": "The crystal's structure or ground state is in some doubt; see the notes after the results.", "values": {"filled_shells": {"V 3d": {"electrons_per_atom": 4.0, "centre_eV": -1.4, "lower_mark_eV": -3.1, "upper_mark_eV": -0.3}, "Mo 4d": {"electrons_per_atom": 5.5, "centre_eV": -2.28, "lower_mark_eV": -3.6, "upper_mark_eV": -0.7}}, "states_at_the_fermi_level_per_eV_per_atom": 1.27, "mean_states_per_eV_per_atom_in_ranges_from_the_fermi_level": {"−1.5 to 0 eV": 1.65, "−0.3 to 0 eV": 1.44, "0 to 0.3 eV": 1.14, "0 to 1.5 eV": 0.72}, "shares_at_the_fermi_level_percent": {"V 3d": 81, "Mo 4d": 6, "the rest": 14}, "states_at_the_fermi_level_per_eV_per_atom_of_its_element": {"V 3d": 1.17, "Mo 4d": 0.57}}, "structure": {"cell": {"a": 8.443, "c": 10.607}, "sites": [["V", "6c", 0, 0, 0.1213], ["V", "18h", 0.167, 0.833, 0.2081], ["V", "18h", 0.1667, 0.8333, 0.9584], ["Mo", "6c", 0, 0, 0.3725]], "relaxed_in": "r²SCAN", "starting_structure": "a calculated one from the Alexandria database"}, "ground_state": {"method": "r²SCAN", "program": "our DFT code", "energy_above_hull_meV_per_atom": 16, "magnetic_order": "antiferromagnetic"}, "notes_on_the_results": {"notes": ["Within 1.5 eV of the Fermi level the density of states, per eV and atom and averaged over about 0.1 eV, is highest (1.93) at −0.45 eV. It stays above half of that from −1.83 to +0.23 eV, which reaches beyond those 1.5 eV. Within 1.5 eV of the Fermi level it is lowest (0.50) at +0.95 eV.", "The remaining notes are on the crystal's structure and ground state.", "DFT often gives a metal weak moments that the real one lacks, so this one's may not be real."]}, "run_times": {"this_property": ["Our DFT code, r²SCAN single point with density of states (32 atoms, 5×5×5 k-mesh, 10×10×10 k-mesh for the density of states, spin-polarised): 4.6 min on 16 vCPUs (Intel Xeon)."]}}